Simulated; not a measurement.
{"formula": "Co2FeSi", "space_group": "Fm-3m", "property": "plasma frequency and Fermi velocity", "method": {"name": "r²SCAN", "program": "The DFT code and BoltzTraP2 26.3.1", "known_error": "In our tests on 28 metals, its plasma frequencies missed the measured ones by 13% in the median and were mostly too high, most of all in the magnets Fe and FeSn, at 1.7 and 2.6 times the measured."}, "notes": ["BoltzTraP2 interpolated the bands from 165 irreducible k-points. The sums over the Fermi surface are at 300 K, without spin–orbit coupling. The plasma frequency is Drude's, unscreened. All electrons are taken to have one mean free path λ, which isn't calculated. Correlations that make electrons heavier are left out.", "These are the figures of the magnetic order that is given, and can change much with that order.", "The remaining notes are on the crystal's structure and ground state.", "r²SCAN can give a metal moments that are too large, or that the real one lacks, and can choose the wrong order."], "structure": {"cell": {"a": 5.6}, "sites": [["Co", "8c", 0.25, 0.25, 0.25], ["Fe", "4a", 0, 0, 0], ["Si", "4b", 0.5, 0.5, 0.5]], "relaxed_in": "r²SCAN", "starting_structure": "a calculated one from the Materials Project"}, "values": {"plasma_frequency_eV": 6.3, "rms_fermi_velocity_1e5_m_per_s": 9.98, "resistivity_times_mean_free_path_1e-16_ohm_m2": 13.0, "spin_polarisation_of_current_percent": 98}, "ground_state": {"method": "r²SCAN", "program": "dft", "energy_above_hull_meV_per_atom": 0, "magnetic_order": "ferromagnetic"}, "notes_on_the_results": {"notes": ["The mean plasma frequency is 6.27 eV for the majority spin and 0.58 eV for the minority spin, which add in squares. In these sums the two spins have 0.14 and 0.03 states per eV and atom, with root-mean-square velocities of 10.8 and 2.38 × 10⁵ m/s. With one relaxation time, the current's spin polarisation is 98%, in favour of the majority spin."]}, "run_times": {"this_property": ["r²SCAN single point with band energies, 3 runs (4 atoms, 17×17×17 k-mesh, spin-polarised): from 15 s (bands at 72 k-points) to 20 s (bands at 320 k-points) on 4 vCPUs (AMD EPYC), summing to 51 s.", "BoltzTraP2, band interpolation and Boltzmann transport, 2 runs (4 atoms, 6 bands): 12 s (72 irreducible k-points) and 13 s (165 irreducible k-points) on 4 vCPUs (AMD EPYC).", "Together these used 5.1 vCPU-minutes."]}}